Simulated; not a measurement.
{"step": "NH3* + Cl* → NH2* + HCl*", "face": "D0₂₃-ZrAl₃(110)", "about": "Part of a network of reactions for the thermal atomic layer deposition of ZrAl3 on itself. The slab was cut from the crystal at rev-vdW-DF2's lattice (a = 4.007, c = 17.296 Å), and is 8.6 Å thick, with its lowest 57% of atoms held and Al outermost. In rev-vdW-DF2 it had the lowest surface energy of 26 endings of 5 low-index faces that aren't polar, each in its smallest cell, at chemical potentials midway between those of the film's equilibria with its two neighbouring solids. In rev-vdW-DF2's tests of this slab with Cl, CO and an adatom, a finer k-mesh than the energies' moved an energy of adsorption by up to 0.03 eV (1.9%), a wider cell (where the site was the same) by 0.01 eV (0.7%), and more held layers by 0.05 eV (3.6%), where the percentages are of those energies' mean size. The film is taken to be this form of the crystal, though it may grow in another, or be amorphous.", "method": "Plane-wave PAW DFT in our DFT code. rev-vdW-DF2 made the structures and vibrations, from starts that learned potentials proposed, and r²SCAN+rVV10, optB88-vdW and RPBE are single points on those structures. optB88-vdW is close kin to rev-vdW-DF2, so their agreement shows little, and RPBE has no dispersion, so it binds large fragments too weakly. A star marks what is adsorbed. Each fragment is alone in its cell on a clean face, where a film that grows is crowded and rough. Energies are electronic, with no zero-point energy unless they say so. The slab is Al66Zr18, with its lowest 48 atoms held, in a cell of 1.47 nm² by 25 Å, with a dipole correction. Its k-mesh is 2×2 shifted for structures and 3×3 shifted for energies, which are extrapolated from a Gaussian smearing of 0.2 eV. Each energy had a search for lower electronic states. rev-vdW-DF2's also tested for a magnet, and the other methods have spin only where it found one. Wavenumbers are with the slab held still, so by the reduced mass the stretch of a bond to one of its atoms is too low, by up to about half where that atom is much the lighter. Reactants and products are each at their lowest found, and apart, from runs that aren't among those timed here. Atoms count as bonded within 1.22 times the sum of their covalent radii plus 0.1 Å, and hollows of different stacking aren't told apart.", "search": "The learned potential PET-MAD began 18 scans and 40 guesses with the bonds half made, and refined the lowest, which it also tried at 24 other places. Another learned potential climbed from 32 copies of the lowest tops. DFT tried 3 of the lowest paths, and a lower one may exist. Moves between sites and conformers are taken to be faster than the step. One calculator jumped between all these structures, which is the likely cause of any warning on its trajectory's energy.", "known_errors": ["Against 15 barriers of small molecules on Ru, Rh, Ir and NiAl, derived from measurements (three are those of functionals that match molecular beams, one of them RPBE), the mean absolute error was 0.41 eV (46% of the mean size) in rev-vdW-DF2, 0.50 (55%) in r²SCAN+rVV10, 0.35 (39%) in optB88-vdW and 0.16 (18%) in RPBE. On average rev-vdW-DF2 put the 7 from the gas 0.56 eV (77%) too low, the 5 splittings on the surface 0.29 eV (31%) too low and the 3 recombinations 0.28 eV (22%) too high. In rev-vdW-DF2, 29 differences between them of over 0.2 eV (0.87 on average) were 58% off, and 86% had the right sign. So rev-vdW-DF2 missed our pass mark (0.2 eV and 25%, with differences under 50% off and 85% right in sign). RPBE met it. Trends between faces are barely tested. No measured case had a halogen, a precursor or a large ligand, or was on Mo or a silicide.", "A random 162 steps were searched again on PET-MAD alone, about three times as hard and from another seed. In rev-vdW-DF2 its top was over 0.1 eV lower (about 14% of a typical barrier) in 24, and that much higher in 11. Only 10 of the lower ones were converged saddles that lead to the products, and those were at most 0.5 eV lower.", "As a test of the program alone, VASP made r²SCAN+rVV10 single points on the same structures for 1099 steps of smaller fragments without spin. Its barriers differed from our DFT code's by a mean 0.004 eV (0.6% of their mean size), and by at most 0.03."], "outcome": "The top is a saddle that was converged on DFT's forces, with a negative curvature along its mode. DFT relaxations from its two sides gave the structures before and after it. Those could stop at 0.05 eV/Å, so either may be a shelf and no true minimum.", "top_above_the_reactants_eV": {"rev-vdW-DF2": 1.55, "r²SCAN+rVV10": 1.68, "optB88-vdW": 1.55, "RPBE": 1.54, "range": "0.14 eV, 9% of their mean size (0.13 eV without RPBE)"}, "reaction_energy_eV": {"rev-vdW-DF2": 0.97, "r²SCAN+rVV10": 1.05, "optB88-vdW": 0.96, "RPBE": 0.94, "range": "0.11 eV, 11% of their mean size (0.09 eV without RPBE)", "signs": "agree"}, "rates": {"about": "By transition-state theory, at kT/h over the highest in free energy of the top and the two sides, with no tunnelling, diffusion or count of equivalent paths. Where two fragments meet, a constant is per site, and is to be multiplied by both coverages. The adsorbate's atoms vibrate harmonically on a rigid slab, with imaginary modes and those under 50 cm⁻¹ raised to that, which understates the entropy of what is loosely bound.", "°C": [200, 300, 400], "forward": {"rev-vdW-DF2_zero_point_change_to_the_top_eV": -0.15, "rev-vdW-DF2_prefactor_over_the_top_at_300_°C_per_s": "1.4e+12", "log10_rate_constant_per_s": {"rev-vdW-DF2": [-2.8, -0.2, 1.6], "r²SCAN+rVV10": [-4.2, -1.3, 0.7], "optB88-vdW": [-2.8, -0.2, 1.7], "RPBE": [-2.7, -0.1, 1.7], "range": [1.5, 1.2, 1.0], "range_without_RPBE": [1.4, 1.1, 1.0]}}, "backward": {"rev-vdW-DF2_zero_point_change_to_the_top_eV": -0.01, "rev-vdW-DF2_prefactor_over_the_top_at_300_°C_per_s": "1.1e+12", "log10_rate_constant_per_s": {"rev-vdW-DF2": [5.9, 7.0, 7.7], "r²SCAN+rVV10": [5.4, 6.5, 7.3], "optB88-vdW": [5.9, 6.9, 7.7], "RPBE": [5.8, 6.8, 7.6], "range": [0.5, 0.5, 0.4], "range_without_RPBE": [0.5, 0.5, 0.4]}}}, "in_rev-vdW-DF2": {"apart": {"NH3*": "N to 1 Al", "Cl*": "Cl to 2 Al", "HCl*": "no bond to the slab", "NH2*": "N to 2 Al"}, "along_the_path": {"before": {"eV_against_the_top_on_the_structures_mesh": -1.56, "parting_N1–H3_Å": 1.04, "forming_H3–Cl5_Å": 2.23, "bonded": "N to 1 Al; Cl to 1 Al"}, "top": {"eV_against_the_top_on_the_structures_mesh": 0.0, "parting_N1–H3_Å": 1.74, "forming_H3–Cl5_Å": 1.38, "bonded": "N to 1 Al"}, "after": {"eV_against_the_top_on_the_structures_mesh": -0.68, "parting_N1–H3_Å": 3.3, "forming_H3–Cl5_Å": 1.33, "bonded": "N to 2 Al"}}, "at_the_top": {"bonds_to_the_slab_Å": {"N1–Al(s)": [1.92]}, "own_bonds_Å": {"N1–H2": 1.02, "N1–H4": 1.02, "H3–Cl5": 1.38}, "bader_charge_e": -0.85, "bader_charges_e": {"N1": -1.46, "H2": 0.37, "H3": 0.35, "H4": 0.37, "Cl5": -0.47}, "work_function_eV": {"clean": 4.21, "with_it": 4.08}, "largest_move_of_a_slab_atom_Å": 0.1, "wavenumbers_cm-1": "275i 34 69 94 131 444 505 555 602 862 866 1491 1716 3370 3466", "structure_Å": "N1 0.00 0.00 1.68; H2 0.38 -0.81 2.19; H3 1.11 1.13 2.41; H4 -0.81 0.37 2.19; Cl5 2.03 2.06 2.86; Al(s) 0.64 0.65 0.00"}}, "run_times": ["a search for a fragment's poses with the learned potential PET-MAD (88 atoms): 113 s on 16 vCPUs (Intel Xeon).", "a search for a step's saddles with the learned potential PET-MAD (89 atoms): 1,476 s on 16 vCPUs (Intel Xeon).", "rev-vdW-DF2 search for a saddle and its ends in our DFT code, with the learned potential PET-MAD choosing the steps, 2 runs (89 atoms): 452 to 685 s each on 16 vCPUs (AMD EPYC).", "rev-vdW-DF2 relaxation of a slab in our DFT code (84 atoms): 34 s on 16 vCPUs (Intel Xeon).", "rev-vdW-DF2 single point on a slab in our DFT code, with a search for lower electronic states, 3 runs (84 to 89 atoms): 63 to 311 s each on 16 vCPUs (AMD EPYC, Intel Xeon).", "r²SCAN+rVV10 single point on a slab in our DFT code, with a search for lower electronic states, 2 runs (84 to 89 atoms): 99 to 117 s each on 16 vCPUs (AMD EPYC).", "optB88-vdW single point on a slab in our DFT code, with a search for lower electronic states, 2 runs (84 to 89 atoms): 39 to 56 s each on 16 vCPUs (AMD EPYC).", "RPBE single point on a slab in our DFT code, with a search for lower electronic states, 2 runs (84 to 89 atoms): 31 to 43 s each on 16 vCPUs (AMD EPYC).", "searches for saddles and their ends with a learned potential, and not DFT (89 atoms): 40 s on one shared H100.", "rev-vdW-DF2 force constants of an adsorbate by finite differences in our DFT code (89 atoms): 411 s on 16 vCPUs (Intel Xeon)."]}